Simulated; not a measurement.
{"formula": "LaY2Co2", "space_group": "C2/c", "property": "relaxed structure and formation energy", "method": {"name": "r²SCAN", "program": "dft", "known_error": "On magnetic metals in our tests, it missed measured formation enthalpies by 0.08 eV per atom and volumes by 2% on average. Its competing phases and elements may have used any of our builds. Put on one zero, their energies agreed within 0.13 meV per atom in nine of ten, but about one magnetic run in fifty ended in another state."}, "notes": ["A learned potential took the relaxation's first steps, and DFT finished it. No distortion of lower symmetry was looked for, except any that an order of spins or orbitals brings, so the crystal may be unstable against one.", "The hull is built from a list of measured and predicted phases of these elements, in the same method. Most of those were relaxed by a learned potential and then loosely by DFT, which in a few left the potential's cell as it was.", "In our tests the cohesive energies of 22 transition metals missed by 0.4 eV per atom on average, and a compound carries its elements' errors in proportion.", "The states at the Fermi level are averaged over about 0.1 eV.", "The formation energy is relative to double hcp La, hcp Y (ferromagnetic in r²SCAN, unlike the real metal; the moments lower that metal by about 40 meV per Y atom) and ferromagnetic fcc Co (lower in r²SCAN than its usual form).", "Our list of phases has no other structure of this formula, so none was compared.", "r²SCAN puts the magnetic metals Cr, Fe and Co too low in energy beside many of their compounds, so one that has been made can seem unstable, most of all where that element is among its competing phases. In our tests, the formation energies of CoSb, Co₂P, Zr₂Co, HfCo₂, FeGe, FeSi and Cr₃Si lay about 0.1 to 0.2 eV per atom above measured ones, but those of Pt's alloys with Cr or Fe (CrPt₃, FePt, FePt₃ and Fe₃Pt) lay about as far below.", "r²SCAN can give a metal moments that are too large, or that the real one lacks, and can choose the wrong order."], "structure": {"cell": {"a": 11.236, "b": 5.883, "c": 7.33, "beta": 100.43}, "sites": [["La", "4e", 0, 0.0864, 0.25], ["Y", "8f", 0.1625, 0.3889, 0.6529], ["Co", "8f", 0.1706, 0.1461, 0.0184]], "relaxed_in": "r²SCAN", "before_relaxation": {"source": "a calculated one from the Alexandria database", "space_group": "C2/c", "cell": {"a": 11.094, "b": 5.897, "c": 7.281, "beta": 100.91}, "sites": [["La", "4e", 0, 0.0852, 0.25], ["Y", "8f", 0.1622, 0.3904, 0.6531], ["Co", "8f", 0.1677, 0.1415, 0.0171]]}}, "values": {"formation_energy_eV_per_atom": 0.02, "energy_above_hull_meV_per_atom": 113, "cohesive_energy_eV_per_atom": 4.31, "band_gap_eV": 0.0, "states_at_fermi_level_per_eV_per_atom": 0.91, "unenhanced_sommerfeld_coefficient_mJ_per_K2_per_mol_of_atoms": 2.14, "density_g_per_cm3": 6.06, "volume_Å3_per_atom": 23.82, "magnetic_order": "antiferromagnetic", "kind_of_order_is_decided_in_this_method": true, "net_moment_μB_per_formula_unit": 0.0, "dimensions_of_bonding": 3, "is_polar": false, "nearest_neighbours_Å": {"Co–Co": 2.22, "Y–Co": 2.78, "La–Co": 2.8}, "neighbours": {"La": "4 Co (2 at 2.80 and 2 at 2.84 Å) and 8 Y at 3.48 to 3.73 Å", "Y": "5 Co at 2.78 to 3.30 Å, 4 La at 3.48 to 3.73 Å and 3 Y (1 at 3.63 and 2 at 3.68 Å)", "Co": "1 Co at 2.22 Å, 5 Y at 2.78 to 3.30 Å and 2 La at 2.80 and 2.84 Å"}, "shortest_distances_of_other_pairs_Å": {"La–La": 3.8}, "lowest_mixture_of_other_formulas": [{"formula": "YCo", "space_group": "R-3m", "share_of_atoms": 0.7, "formation_energy_eV_per_atom": -0.116, "structure_is_from": "the Materials Project"}, {"formula": "La4Co", "space_group": "I4_1/amd", "share_of_atoms": 0.25, "formation_energy_eV_per_atom": -0.05, "structure_is_from": "Alexandria"}, {"formula": "Y", "share_of_atoms": 0.05}], "energy_above_that_mixture_meV_per_atom": 113}, "run_times": {"relaxation_and_ground_state": ["The learned potential PET-OMat, first guess at the structure, which DFT may not use (10 atoms): 13 s on 4 vCPUs (AMD EPYC).", "r²SCAN single point, 2 runs (10 atoms): 17 s (240 k-points, light settings) and 19 s (48 k-points, spin-polarised) on 4 vCPUs (AMD EPYC).", "r²SCAN single point, 16 runs (spin-polarised): from 12 s (10 atoms, 240 k-points, light settings) to 3.1 min (40 atoms, 72 k-points, light settings) on 16 vCPUs (AMD EPYC), summing to 14 min.", "r²SCAN relaxation, 2 runs (10 atoms, 180 k-points, spin-polarised, 6 steps): 32 to 67 s each on 16 vCPUs (AMD EPYC).", "r²SCAN single point (10 atoms, 240 k-points, spin-polarised, light settings): 3.4 min on 16 vCPUs (AMD EPYC).", "r²SCAN single point with band energies (10 atoms, 480 k-points, bands at 524 k-points, spin-polarised): 5.3 min on 16 vCPUs (Intel Xeon).", "Together these used 6.5 vCPU-hours."]}}